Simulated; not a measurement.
{"formula": "Sc2AgAu2Zn3", "space_group": "P-4m2", "property": "orbital make-up of the electronic states", "method": {"name": "r²SCAN, with Löwdin's projections of the states", "program": "our DFT code", "known_error": "In our tests on 61 crystals, our DFT code and VASP agreed within 0.05 eV on a centre and 1 point on a share nine times in ten, but another choice of orbitals often changes a share by 10 to 60% of itself, and typically moves a centre by 0.1 eV, or by 0.3 for an early metal's d and 0.7 for a metal's p."}, "notes": ["Our DFT code projects the states on free atoms' orbitals, made orthogonal by Löwdin's method, and our own script averages over energy, so counts and shares are approximate.", "A shell's centre is the mean energy of the middle 80% of its filled states, over all its element's atoms, and its marks are the means around their 10% and 90% points. Its count includes its share of the bonds, so a formally empty shell has one too.", "In our tests against measurement (in arXiv:1505.05245 and arXiv:2007.11150), r²SCAN put the d states of Zn and Cd 1.6 to 3.2 eV too high.", "Energies are from the Fermi level, and states are counted down to −12 eV, or −17 for Sc 3d and Zn 3d. A shell may have gaps between its marks, so its centre is a mean and needn't be a level. Weight in a distant band can pull a mark far out, and the centre too.", "Densities of states are of both spins, and are converged to about 5%, except beside narrow peaks and in dips. Those at the Fermi level are averaged over about 0.1 eV, so beside a steep edge they take in its tail.", "The rest of the states lies in shells that aren't named, such as most elements' outer s, or in no orbital, as between the atoms. Most metals' empty p shells aren't projected on, so their neighbours' counts and shares take in part of that weight.", "The d shell of Sc is wide enough to take in part of the neighbours' states, so its weight in the filled states and at the Fermi level can be too high.", "These states are calculated without spin–orbit coupling, which would split Au 5d."], "values": {"filled_shells": {"Sc 3d": {"electrons_per_atom": 2.2, "centre_eV": -2.23, "lower_mark_eV": -6.2, "upper_mark_eV": -0.2}, "Ag 4d": {"electrons_per_atom": 9.8, "centre_eV": -5.36, "lower_mark_eV": -6.4, "upper_mark_eV": -4.3}, "Au 5d": {"electrons_per_atom": 9.6, "centre_eV": -5.13, "lower_mark_eV": -6.4, "upper_mark_eV": -4.1}, "Zn 3d": {"electrons_per_atom": 10.0, "centre_eV": -7.51, "lower_mark_eV": -7.8, "upper_mark_eV": -6.9}}, "states_at_the_fermi_level_per_eV_per_atom": 0.51, "mean_states_per_eV_per_atom_in_ranges_from_the_fermi_level": {"−1.5 to 0 eV": 0.43, "−0.3 to 0 eV": 0.5, "0 to 0.3 eV": 0.45, "0 to 1.5 eV": 0.35}, "shares_at_the_fermi_level_percent": {"Sc 3d": 59, "Au 5d": 4, "Ag 4d": 2, "Zn 3d": 1, "the rest": 35}, "states_at_the_fermi_level_per_eV_per_atom_of_its_element": {"Sc 3d": 1.2, "Ag 4d": 0.07, "Au 5d": 0.086, "Zn 3d": 0.01}}, "structure": {"cell": {"a": 4.569, "c": 6.493}, "sites": [["Sc", "2g", 0, 0.5, 0.2534], ["Ag", "1a", 0, 0, 0], ["Au", "1b", 0.5, 0.5, 0], ["Au", "1d", 0, 0, 0.5], ["Zn", "1c", 0.5, 0.5, 0.5], ["Zn", "2g", 0, 0.5, 0.7438]], "relaxed_in": "r²SCAN", "starting_structure": "a calculated one from the Open Quantum Materials Database"}, "ground_state": {"method": "r²SCAN", "program": "our DFT code", "energy_above_hull_meV_per_atom": 45, "magnetic_order": "none"}, "notes_on_the_results": {"notes": ["Within 1.5 eV of the Fermi level the density of states, per eV and atom and averaged over about 0.1 eV, is highest (0.51) at the Fermi level. It stays above half of that from −2.23 to +0.58 eV, which reaches beyond those 1.5 eV. Within 1.5 eV of the Fermi level it is lowest (0.22) at +0.70 eV."]}, "run_times": {"this_property": ["Our DFT code, r²SCAN single point with density of states (8 atoms, 384 k-points, 2,250-point k-mesh for the density of states): 25 s on 16 vCPUs (AMD EPYC)."]}}